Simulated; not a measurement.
{"formula": "ZrTiPdAu", "space_group": "P4mm", "property": "orbital make-up of the electronic states", "method": {"name": "r²SCAN, with Löwdin's projections of the states", "program": "our DFT code", "known_error": "In our tests on 61 crystals, our DFT code and VASP agreed within 0.05 eV on a centre and 1 point on a share nine times in ten, but another choice of orbitals often changes a share by 10 to 60% of itself, and typically moves a centre by 0.1 eV, or by 0.3 for an early metal's d and 0.7 for a metal's p."}, "notes": ["Our DFT code projects the states on free atoms' orbitals, made orthogonal by Löwdin's method, and our own script averages over energy, so counts and shares are approximate.", "A shell's centre is the mean energy of the middle 80% of its filled states, over all its element's atoms, and its marks are the means around their 10% and 90% points. Its count includes its share of the bonds, so a formally empty shell has one too.", "Energies are from the Fermi level, and states are counted down to −12 eV, or −17 for Zr 4d and Ti 3d. A shell may have gaps between its marks, so its centre is a mean and needn't be a level. Weight in a distant band can pull a mark far out, and the centre too.", "Densities of states are of both spins, and are converged to about 5%, except beside narrow peaks and in dips. Those at the Fermi level are averaged over about 0.1 eV, so beside a steep edge they take in its tail.", "The rest of the states lies in shells that aren't named, such as most elements' outer s, or in no orbital, as between the atoms. Most metals' empty p shells aren't projected on, so their neighbours' counts and shares take in part of that weight.", "These states are calculated without spin–orbit coupling, which would split Au 5d."], "caution": "The crystal's structure or ground state is in some doubt; see the notes after the results.", "structure": {"cell": {"a": 3.38, "c": 6.213}, "sites": [["Zr", "1a", 0, 0, 0], ["Ti", "1b", 0.5, 0.5, 0.2975], ["Pd", "1b", 0.5, 0.5, 0.7693], ["Au", "1a", 0, 0, 0.5083]], "relaxed_in": "r²SCAN", "starting_structure": "a calculated one from the Alexandria database"}, "values": {"filled_shells": {"Zr 4d": {"electrons_per_atom": 3.1, "centre_eV": -1.75, "lower_mark_eV": -4.5, "upper_mark_eV": -0.4}, "Ti 3d": {"electrons_per_atom": 2.8, "centre_eV": -1.38, "lower_mark_eV": -4.9, "upper_mark_eV": -0.3}, "Pd 4d": {"electrons_per_atom": 9.3, "centre_eV": -3.22, "lower_mark_eV": -5.0, "upper_mark_eV": -1.9}, "Au 5d": {"electrons_per_atom": 9.6, "centre_eV": -5.11, "lower_mark_eV": -5.9, "upper_mark_eV": -3.1}}, "states_at_the_fermi_level_per_eV_per_atom": 0.51, "mean_states_per_eV_per_atom_in_ranges_from_the_fermi_level": {"−1.5 to 0 eV": 0.92, "−0.3 to 0 eV": 0.68, "0 to 0.3 eV": 0.5, "0 to 1.5 eV": 0.71}, "shares_at_the_fermi_level_percent": {"Ti 3d": 41, "Zr 4d": 25, "Pd 4d": 6, "Au 5d": 3, "the rest": 26}, "states_at_the_fermi_level_per_eV_per_atom_of_its_element": {"Zr 4d": 0.51, "Ti 3d": 0.82, "Pd 4d": 0.11, "Au 5d": 0.056}}, "ground_state": {"method": "r²SCAN", "program": "our DFT code", "energy_above_hull_meV_per_atom": 81, "magnetic_order": "antiferromagnetic", "kind_of_order_is_decided_in_this_method": false}, "notes_on_the_results": {"notes": ["Within 1.5 eV of the Fermi level the density of states, per eV and atom and averaged over about 0.1 eV, is highest (1.79) at −0.60 eV. It stays above half of that from −0.93 to −0.43 eV. Within 1.5 eV of the Fermi level it is lowest (0.47) at +0.05 eV.", "The remaining notes are on the crystal's structure and ground state.", "The magnetic order is undecided, since the lowest states are too close to rank with confidence. Only some starts reach its moments, and DFT often gives such a metal moments that the real one lacks, so this one's may not be real."]}, "run_times": {"this_property": ["Our DFT code, r²SCAN single point with density of states (8 atoms, 8×8×8 k-mesh, 15×15×15 k-mesh for the density of states, spin-polarised): 38 s on 16 vCPUs (AMD EPYC)."]}}